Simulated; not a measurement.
{"formula": "Ir2CuGa2", "space_group": "P4/mbm", "property": "electric field gradients and quadrupole couplings", "method": {"name": "r²SCAN", "program": "dft", "known_error": "These runs use's own PAW data, which differ from the ground state's."}, "notes": ["The gradients are for atoms at rest. Vzz is the tensor's principal value of largest size. A coupling is the size of eQVzz/h, for the isotope's tabulated quadrupole moment Q (Stone, IAEA, INDC(NDS)-0833, 2021).", "Spin–orbit coupling is left out, which can move the gradients at and beside Ir. In our tests it moved some heavy elements' by next to nothing, and Bi's in Bi₂Se₃ by over half."], "caution": "Some of these results are doubtful; see the notes after them.", "values": {"sites": {"Ir": {"Vzz_1e21_V_per_m2": -13.7, "asymmetry": 0.84, "Vzz_axis": "along c", "isotope": "191Ir", "quadrupole_coupling_size_MHz": 271, "highest_NQR_line_MHz": 150}, "Cu": {"Vzz_1e21_V_per_m2": 0.83, "asymmetry": 0.0, "isotope": "63Cu", "quadrupole_coupling_size_MHz": 4.39, "highest_NQR_line_MHz": 2.2}, "Ga": {"Vzz_1e21_V_per_m2": -6.07, "asymmetry": 0.75, "isotope": "69Ga", "quadrupole_coupling_size_MHz": 25.1, "highest_NQR_line_MHz": 13.7}}}, "structure": {"cell": {"a": 7.016, "c": 2.953}, "sites": [["Ir", "4g", 0.148, 0.648, 0], ["Cu", "2a", 0, 0, 0], ["Ga", "4h", 0.3484, 0.8484, 0.5]], "relaxed_in": "r²SCAN", "starting_structure": "a calculated one from the Alexandria database"}, "ground_state": {"method": "r²SCAN", "program": "dft", "energy_above_hull_meV_per_atom": 109, "magnetic_order": "none"}, "notes_on_the_results": {"notes": ["By Löwdin's projections in the DFT code, Ir's d orbitals hold 8.19 electrons, and dxy + dx²−y² − (dxz + dyz)/2 − dz² is +0.18, with z along the axis of Vzz. These counts move charge from anions to cations, so they compare only between sites with like neighbours, and to about 0.03 electron. A positive imbalance makes Vzz more positive, but uneven p orbitals, which aren't counted, often outweigh it.", "The gradient at Ir is less sure than the known error says.", "At Cu and Ga, a coarser mesh of k-points may change the gradient by up to a quarter, or by 0.04 × 10²¹ V/m² where it is small.", "Where the asymmetry is near 1, Vzz's sign and axis say little."]}, "run_times": {"this_property": ["r²SCAN single point with electric field gradients (10 atoms, 2,754 k-points): 2.1 min on 4 vCPUs (Intel Xeon).", "r²SCAN single point with electric field gradients on a coarser k-mesh as a check (10 atoms, 1,274 k-points): 48 s on 4 vCPUs (Intel Xeon).", "r²SCAN single point (10 atoms, 600 k-points): 35 s on 4 vCPUs (AMD EPYC).", "Together these used 14 vCPU-minutes."]}}